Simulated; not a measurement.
{"material": "amorphous Ta₆₈Ga₁₇Ge₁₅ oxide", "family": "optical oxide films and glasses", "design": {"base": "Ta", "second": "Ge", "second_percent": 15, "third": "Ga", "third_percent": 17, "fourth": null, "fourth_percent": 0}, "nominal_atomic_percent": {"Ga": 5.22, "Ge": 4.61, "O": 69.28, "Ta": 20.89}, "method": "One cell of this glass, which learned potentials quenched from the melt and DFT then relaxed. One cell's values scatter about the glass's. Springs kept the hot anions from pairing. So fast a quench leaves more disorder than a real glass has, and the composition may really crystallise or unmix. VASP then calculated the cells in r²SCAN+rVV10 at one k-point, without spin. A cell counts as relaxed if no force is over 0.15 eV/Å. A learned potential proposes how the ions follow a strain or a field, and directions in which it slides are pinned. That can leave one cell's modulus a fifth too high. The moduli are Voigt's averages, an upper bound. Neighbours are counted within 1.32 times the cation's usual distance to its three nearest anions, and their means are over the cations. The mean bond length averages each kind of bond's median. The formation energy is from the elements' crystals and molecules, whose runs had their own cutoff and k-meshes, with no correction. The electrons' responses are plain r²SCAN's. The spectrum is of independent electrons on a finer mesh, with the empty bands raised by HSE06's shift. Tauc's line is fitted where α is 30,000 to 200,000 per cm, and no gap is given where it ends well below the cells' lowest transitions. The index is at 633 nm, from ε∞ in a finite field, with that spectrum's dispersion.", "check_against_measurements": {"summary": "Against measurements on dense films and bulk glasses of oxides and oxynitrides, this method's mean error, and its root-mean-square error in a change, were: density 1% low and 5% (45 cases); Young's modulus 18% low and 21% (29 cases); index 1% high and 3% (34 cases); dielectric constant κ 3% low and 37% (76 cases); Tauc gap 13% low and 23% (31 cases, and 1 with no value). Over amorphous materials of all sorts, they were 1% high and 2% for 50 bond lengths, and 1% high and 13% for 53 coordination numbers. No formation energy or thermal conductivity was compared.", "properties": {"density": {"bar": "met", "least_change_taken_as_resolved": "12%"}, "Young's modulus": {"bar": "missed, with an error in a change of 21% (23% among films), against a bar of 11% and 64% for predicting no change", "least_change_taken_as_resolved": "26%"}, "refractive index": {"bar": "missed, with an error in a change of 4.1% among films, against a bar of 3.5% and 19% for predicting no change", "least_change_taken_as_resolved": "7%"}, "dielectric constant κ": {"bar": "missed, with an error in a change of 37% (45% among films), against a bar of 15% and 90% for predicting no change", "least_change_taken_as_resolved": "57%"}, "Tauc gap": {"bar": "missed, with an error in a change of 23%, against a bar of 9% and 39% for predicting no change", "least_change_taken_as_resolved": "26%"}, "mean bond length": {"bar": "missed, with an error in a change of 2.7% among films, against a bar of 2% and 22% for predicting no change", "least_change_taken_as_resolved": "4%"}, "mean coordination number": {"bar": "missed, with an error in a change of 13% (15% among films), against a bar of 10% and 69% for predicting no change", "least_change_taken_as_resolved": "17%"}}}, "atoms_in_the_cell": {"Ga": 5, "Ge": 5, "O": 70, "Ta": 21}, "density_g_per_cm3": 6.602, "youngs_modulus_gpa": 92.005, "mean_coordination": 5.194, "mean_bond_length_angstrom": 1.913, "formation_energy_ev_per_atom": -2.681, "bulk_modulus_gpa": 68.411, "shear_modulus_gpa": 36.056, "failures": [], "structure_from_the_learned_potential": {"cubic_cell_side_angstrom": 11.257, "positions_angstrom": {"Ga": [[3.922, 10.535, 6.008], [9.868, 8.236, 8.258], [3.64, 2.606, 6.584], [5.918, 2.606, 2.104], [1.487, 10.296, 0.688]], "Ge": [[2.924, 7.705, 7.493], [6.073, 5.404, 2.667], [10.719, 2.86, 10.392], [7.144, 1.235, 8.503], [1.291, 1.379, 4.302]], "O": [[10.95, 2.152, 5.033], [3.891, 2.498, 10.796], [5.203, 4.241, 1.757], [1.306, 0.665, 7.828], [0.217, 7.473, 2.442], [0.197, 4.073, 6.871], [4.331, 6.795, 7.022], [10.732, 2.537, 8.693], [8.037, 8.401, 8.55], [6.034, 2.656, 3.939], [1.367, 5.242, 4.578], [4.121, 7.774, 0.055], [10.169, 0.608, 6.804], [5.302, 5.71, 4.266], [6.873, 2.109, 7.031], [1.953, 2.232, 5.827], [9.347, 2.947, 2.464], [2.85, 1.389, 3.469], [7.637, 10.829, 8.241], [9.643, 4.032, 11.119], [7.794, 5.089, 2.63], [6.86, 8.038, 11.055], [2.949, 0.084, 0.829], [4.531, 1.014, 6.294], [3.185, 5.431, 9.889], [11.198, 9.504, 7.724], [2.779, 3.021, 8.186], [0.725, 10.598, 10.3], [5.439, 10.188, 11.062], [6.978, 9.51, 2.153], [8.332, 1.726, 4.731], [1.445, 8.474, 0.374], [5.665, 9.316, 8.494], [10.012, 5.786, 4.823], [0.098, 8.624, 5.11], [9.807, 9.132, 1.393], [2.409, 7.546, 3.785], [5.214, 9.318, 5.972], [3.237, 11.008, 9.458], [4.794, 4.061, 6.453], [5.672, 1.109, 9.471], [3.117, 10.2, 4.381], [7.192, 10.872, 5.71], [1.121, 3.332, 10.71], [10.25, 8.244, 10.021], [8.939, 8.967, 6.297], [7.301, 2.334, 0.939], [1.559, 6.774, 6.9], [0.626, 6.262, 10.922], [1.08, 10.086, 2.455], [4.22, 9.502, 2.179], [2.369, 8.108, 9.141], [5.038, 1.097, 1.463], [5.452, 0.202, 3.939], [9.332, 6.484, 0.908], [0.865, 10.994, 5.086], [9.99, 6.771, 7.083], [8.798, 0.314, 2.11], [8.265, 1.869, 9.674], [9.591, 10.629, 4.215], [8.552, 7.974, 3.921], [0.267, 1.299, 2.855], [11.167, 4.898, 2.273], [2.715, 9.458, 7.05], [6.862, 7.494, 6.276], [8.023, 10.685, 10.885], [2.576, 5.963, 1.407], [7.529, 5.324, 5.828], [5.789, 7.01, 2.132], [10.356, 1.441, 0.079]], "Ta": [[6.545, 1.365, 5.248], [2.767, 3.612, 9.908], [4.394, 0.518, 10.757], [0.191, 2.046, 7.0], [1.596, 10.313, 8.707], [6.831, 9.394, 6.875], [4.035, 0.046, 2.79], [1.388, 6.121, 2.841], [10.438, 10.189, 5.935], [9.703, 1.459, 3.46], [8.479, 1.125, 0.213], [5.645, 5.687, 6.051], [2.483, 6.96, 10.931], [8.666, 6.945, 5.549], [7.013, 9.408, 9.82], [8.694, 9.545, 2.767], [1.527, 9.191, 3.976], [5.507, 8.538, 1.156], [9.433, 4.715, 1.641], [0.259, 5.686, 6.045], [10.745, 7.615, 0.401]]}}, "structure_relaxed_by_dft": {"cubic_cell_side_angstrom": 11.23, "positions_angstrom": {"Ga": [[3.904, 10.449, 5.923], [9.77, 8.193, 8.23], [3.617, 2.574, 6.555], [5.854, 2.584, 2.075], [1.422, 10.344, 0.681]], "Ge": [[2.93, 7.665, 7.48], [6.033, 5.373, 2.676], [10.703, 2.899, 10.396], [7.173, 1.243, 8.47], [1.277, 1.331, 4.287]], "O": [[10.895, 2.102, 5.052], [3.924, 2.506, 10.732], [5.151, 4.238, 1.732], [1.318, 0.598, 7.759], [0.385, 7.587, 2.572], [0.178, 4.038, 6.86], [4.354, 6.756, 7.073], [10.737, 2.509, 8.708], [7.935, 8.361, 8.512], [5.932, 2.669, 3.921], [1.415, 5.166, 4.601], [4.171, 7.703, 0.009], [10.137, 0.582, 6.82], [5.23, 5.686, 4.258], [6.818, 2.111, 7.015], [1.934, 2.201, 5.797], [9.38, 2.978, 2.458], [2.841, 1.354, 3.462], [7.672, 10.799, 8.215], [9.647, 4.098, 11.13], [7.765, 5.086, 2.674], [6.898, 8.061, 11.002], [2.931, 0.116, 0.82], [4.503, 0.969, 6.253], [3.133, 5.449, 9.815], [11.149, 9.441, 7.727], [2.7, 2.99, 8.141], [0.674, 10.57, 10.25], [5.398, 10.132, 11.006], [6.968, 9.506, 2.132], [8.256, 1.775, 4.709], [1.463, 8.493, 0.375], [5.606, 9.39, 8.41], [10.013, 5.763, 4.774], [0.09, 8.546, 5.132], [9.887, 9.194, 1.41], [2.489, 7.474, 3.913], [5.201, 9.222, 5.873], [3.216, 10.982, 9.438], [4.784, 4.017, 6.439], [5.713, 1.071, 9.46], [3.086, 10.108, 4.302], [7.146, 10.861, 5.7], [1.14, 3.352, 10.706], [10.161, 8.17, 10.003], [8.908, 8.928, 6.281], [7.287, 2.398, 0.942], [1.566, 6.708, 6.932], [0.629, 6.256, 10.953], [1.091, 10.152, 2.45], [4.189, 9.429, 2.123], [2.348, 8.119, 9.127], [5.054, 1.035, 1.425], [5.435, 0.185, 3.896], [9.345, 6.565, 1.041], [0.855, 10.901, 5.051], [9.937, 6.727, 7.05], [8.752, 0.347, 2.112], [8.271, 1.913, 9.652], [9.552, 10.622, 4.222], [8.569, 7.981, 3.88], [0.248, 1.324, 2.845], [11.177, 4.994, 2.307], [2.706, 9.408, 7.013], [6.855, 7.452, 6.223], [7.987, 10.706, 10.865], [2.629, 5.984, 1.425], [7.512, 5.279, 5.78], [5.809, 6.988, 2.134], [10.349, 1.473, 0.113]], "Ta": [[6.472, 1.369, 5.221], [2.766, 3.617, 9.859], [4.386, 0.539, 10.724], [0.209, 2.017, 7.007], [1.603, 10.233, 8.69], [6.794, 9.356, 6.835], [3.987, 11.221, 2.763], [1.48, 6.106, 2.9], [10.428, 10.146, 5.946], [9.66, 1.474, 3.482], [8.464, 1.174, 0.226], [5.635, 5.651, 6.036], [2.498, 6.958, 10.913], [8.648, 6.912, 5.497], [6.954, 9.471, 9.78], [8.694, 9.564, 2.751], [1.455, 9.069, 3.898], [5.538, 8.507, 1.135], [9.427, 4.76, 1.694], [0.261, 5.65, 6.034], [10.748, 7.651, 0.413]]}}, "run_times": ["melt and quench on the learned potential PET-MAD-S 1.6 (with VASP's single points, to correct its pressure), 6 runs (97 to 101 atoms): 4,958 to 9,546 s each on 4 vCPUs (AMD EPYC, Intel Xeon).", "r²SCAN+rVV10 relaxation in VASP, 6 runs (97 to 101 atoms): 703 to 3,094 s each on 16 vCPUs (AMD EPYC, Intel Xeon).", "r²SCAN response to a field in VASP, 4 runs (97 to 101 atoms): 1,637 to 3,015 s each on 16 vCPUs (AMD EPYC, Intel Xeon).", "r²SCAN+rVV10 force constants in VASP, 4 runs (97 to 101 atoms): 938 to 1,750 s each on 16 vCPUs (AMD EPYC).", "r²SCAN+rVV10 elastic constants in VASP, 6 runs (97 to 101 atoms): 1,630 to 2,678 s each on 16 vCPUs (AMD EPYC, Intel Xeon).", "HSE06 levels in VASP, 4 runs (97 to 101 atoms): 162 to 430 s each on 16 vCPUs (AMD EPYC, Intel Xeon).", "r²SCAN optical spectrum in VASP, 4 runs (97 to 101 atoms): 822 to 1,016 s each on 16 vCPUs (AMD EPYC, Intel Xeon)."]}